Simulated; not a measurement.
{"formula": "CaPtF6", "space_group": "R-3", "property": "Seebeck coefficient against doping and temperature", "of": {"carriers": "holes"}, "method": {"name": "Boltzmann equation at a constant relaxation time, on HSE06's bands with spin–orbit coupling, as our own script fitted them to its levels and r²SCAN's", "program": "The DFT code and BoltzTraP2 26.3.1"}, "notes": ["BoltzTraP2 interpolated the bands from 60 k-points that symmetry leaves distinct, and misses further points near the edges by about 1 meV.", "Each mass is that of one parabolic band with as many holes and the same conductivity or Seebeck coefficient.", "The values without an axis are for grains of all orientations side by side.", "While one sign of carrier conducts, the coefficient depends on how the relaxation time changes with energy, and not on its length. The second set of values has scattering in proportion to the density of states, which in doped crystals missed measurements by more, nearly always falling short, and sometimes had the wrong sign.", "Doping only moves the Fermi level in the static crystal's bands, which is crude at 10²¹ per cm³. Phonon drag and polarons are left out, and whether the crystal can be so doped or so heated isn't calculated.", "The remaining notes are on the crystal's structure and ground state.", "In our tests on compounds of Rh, Ir, Pd, Pt or Au with oxygen or a halogen, the gap in r²SCAN was typically 30 to 50% narrower than HSE06's, which may itself be too wide.", "With spin–orbit coupling a gap in r²SCAN is usually too narrow, so it needn't be nearer the real one than the gap without."], "caution": "Some of these results are doubtful; see the notes after them.", "structure": {"cell": {"a": 5.222, "c": 14.867}, "sites": [["Ca", "3a", 0, 0, 0], ["Pt", "3b", 0, 0, 0.5], ["F", "18f", 0.0329, 0.3673, 0.2437]], "relaxed_in": "r²SCAN", "starting_structure": "a measured one from the Crystallography Open Database"}, "values": {"net_doping_per_cm3": [1e+18, 1e+19, 1e+20, 1e+21], "seebeck_coefficient_microvolt_per_K": {"300 K": [828, 629, 431, 234], "600 K": [850, 652, 453, 252], "900 K": [852, 653, 455, 252]}, "seebeck_coefficient_with_scattering_by_density_of_states_microvolt_per_K": {"300 K": [803, 605, 408, 223], "600 K": [873, 675, 477, 279], "900 K": [876, 678, 480, 279]}, "seebeck_coefficient_by_axis_microvolt_per_K": {"a": {"300 K": [842, 644, 446, 248], "600 K": [858, 660, 461, 260], "900 K": [857, 659, 460, 258]}, "c": {"300 K": [820, 622, 423, 226], "600 K": [845, 646, 448, 246], "900 K": [848, 650, 451, 249]}}, "conductivity_over_relaxation_time_1e18_per_ohm_m_s": {"300 K": [0.001, 0.01, 0.1, 0.96], "600 K": [0.00061, 0.0061, 0.061, 0.58], "900 K": [0.00044, 0.0044, 0.044, 0.42]}, "conductivity_over_relaxation_time_by_axis_1e18_per_ohm_m_s": {"a": {"300 K": [0.00054, 0.0054, 0.054, 0.51], "600 K": [0.00035, 0.0035, 0.035, 0.34], "900 K": [0.00026, 0.0026, 0.026, 0.25]}, "c": {"300 K": [0.002, 0.02, 0.2, 1.8], "600 K": [0.0011, 0.011, 0.11, 1.1], "900 K": [0.00081, 0.0081, 0.08, 0.77]}}, "fermi_level_below_the_valence_band_top_eV": {"300 K": [-0.2, -0.14, -0.08, -0.02], "600 K": [-0.45, -0.33, -0.21, -0.09], "900 K": [-0.7, -0.52, -0.34, -0.16]}, "conductivity_mass_in_electron_masses": {"300 K": [27, 27, 27, 29], "600 K": [46, 46, 46, 48], "900 K": [63, 63, 64, 66]}, "seebeck_mass_in_electron_masses": {"300 K": [13, 13, 13, 13], "600 K": [7.9, 7.9, 7.9, 7.4], "900 K": [5.3, 5.3, 5.3, 5.0]}, "highest_power_factor_over_relaxation_time_1e10_W_per_m_K2_s": {"300 K": 5.2, "600 K": 3.7, "900 K": 2.7}, "doping_at_that_power_factor_per_cm3": {"300 K": 1e+21, "600 K": 1e+21, "900 K": 1e+21}, "seebeck_coefficient_at_that_power_factor_microvolt_per_K": {"300 K": 234, "600 K": 252, "900 K": 252}, "gap_of_these_bands_eV": 4.71}, "ground_state": {"method": "r²SCAN", "program": "dft", "energy_above_hull_meV_per_atom": 0, "magnetic_order": "none"}, "notes_on_the_results": {"notes": ["The holes are so heavy that they may hop rather than move in bands, which the calculation assumes.", "The bands are r²SCAN's, corrected by a fit to HSE06's own levels at 53 k-points. Near the edges the fit misses a point that is left out of it by about 1 meV, on average.", "The bands have a gap of 4.71 eV, against a gap of 3.00 eV in r²SCAN with spin–orbit coupling.", "Within 0.3 eV of their top, the valence bands have maxima at the zone-boundary point k = (0, 0, 1.5) (one valley). Here k is in the reciprocal axes of the conventional cell. Valleys with a barrier of under 15 meV between them count as one.", "The highest power factor is sought among the dopings of 10¹⁷ to 10²¹ per cm³ that give the coefficient the carriers' own sign, and leave the Fermi level within 0.5 eV of the gap. At 300, 600 and 900 K it is still rising at one of those limits."], "on_the_method": {"known_error": "In our only tests with gaps over 1 eV in r²SCAN, on three oxides and TiCoSb, whose gaps reach 2.2 eV, it fell short of all 14 measured coefficients, typically by a third."}}, "run_times": {"this_property": ["r²SCAN+SOC single point with band energies, 2 runs (8 atoms, 98 k-points): 10 s (bands at 60 k-points) and 10 s (bands at 40 k-points) on 16 vCPUs (AMD EPYC).", "r²SCAN+SOC single point with band energies, 2 runs (8 atoms, 98 k-points): 12 s (bands at 4 k-points) and 14 s (bands at 10 k-points) on 4 vCPUs (AMD EPYC).", "Gaussian-process model of a hybrid's correction to the bands, 3 runs: 1 s each on 4 vCPUs (Intel Xeon), summing to 3 s.", "HSE06+SOC single point with band energies, 2 runs (8 atoms, 50 k-points, light settings): 50 s (bands at 19 k-points) and 64 s (bands at 24 k-points) on 16 vCPUs (AMD EPYC).", "BoltzTraP2, band interpolation and Boltzmann transport (8 atoms, 5 bands, 60 irreducible k-points): 5 s on 4 vCPUs (Intel Xeon).", "BoltzTraP2, band interpolation and search for valleys (8 atoms, 5 bands, 60 irreducible k-points): 2 s on 4 vCPUs (Intel Xeon).", "Together these used 38 vCPU-minutes."]}}